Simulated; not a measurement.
{"formula": "FeSn4", "space_group": "P4/mmm", "property": "relaxed structure and formation energy", "method": {"name": "r²SCAN", "program": "dft", "known_error": "On magnetic metals in our tests, it missed measured formation enthalpies by 0.08 eV per atom and volumes by 2% on average. Its competing phases and elements may have used one too. Put on one zero, their energies agreed within 0.13 meV per atom in nine of ten, but about one magnetic run in fifty ended in another state."}, "notes": ["A learned potential took the relaxation's first steps, and DFT finished it. No distortion of lower symmetry was looked for, except any that an order of spins or orbitals brings, so the crystal may be unstable against one.", "The values with spin–orbit coupling rest on a further run, with no atom moved and the spins started along c. All the others leave it out.", "The hull is built from a list of measured and predicted phases of these elements, in the same method. Most of those were relaxed by a learned potential and then loosely by DFT, which in a few left the potential's cell as it was.", "In our tests the cohesive energies of 22 transition metals missed by 0.4 eV per atom on average, and a compound carries its elements' errors in proportion.", "The states at the Fermi level are averaged over about 0.1 eV.", "The formation energy is relative to ferromagnetic bcc Fe and grey Sn.", "Our list of phases has no other structure of this formula, so none was compared.", "r²SCAN puts the magnetic metals Cr, Fe and Co too low in energy beside many of their compounds, so one that has been made can seem unstable, most of all where that element is among its competing phases. In our tests, the formation energies of CoSb, Co₂P, Zr₂Co, HfCo₂, FeGe, FeSi and Cr₃Si lay about 0.1 to 0.2 eV per atom above measured ones, but those of Pt's alloys with Cr or Fe (CrPt₃, FePt, FePt₃ and Fe₃Pt) lay about as far below. r²SCAN puts grey tin, the reference for Sn, about 0.1 eV per atom too far below white tin, the metal (against the real difference in Mehl et al., arXiv:2010.07168). So a metal's formation energy can be about 0.1 eV too high for each Sn atom, as our fit to measured intermetallics also finds, with a wide scatter. That changes its energy above the hull only where elemental Sn is a competing phase.", "r²SCAN can give a metal moments that are too large, or that the real one lacks, and can choose the wrong order."], "caution": "Some of these results are doubtful; see the notes after them.", "structure": {"cell": {"a": 6.23, "c": 3.113}, "sites": [["Fe", "1a", 0, 0, 0], ["Sn", "4k", 0.261, 0.261, 0.5]], "relaxed_in": "r²SCAN", "before_relaxation": {"source": "a calculated one from the Alexandria database", "space_group": "P4/mcc", "cell": {"a": 6.459, "c": 5.652}, "sites": [["Fe", "2a", 0, 0, 0.25], ["Sn", "8m", 0.1767, 0.3247, 0]]}}, "values": {"formation_energy_eV_per_atom": 0.136, "energy_above_hull_meV_per_atom": 136, "cohesive_energy_eV_per_atom": 3.41, "band_gap_eV": 0.0, "states_at_fermi_level_per_eV_per_atom": 0.35, "unenhanced_sommerfeld_coefficient_mJ_per_K2_per_mol_of_atoms": 0.83, "density_g_per_cm3": 7.29, "volume_Å3_per_atom": 24.17, "magnetic_order": "antiferromagnetic", "kind_of_order_is_decided_in_this_method": true, "net_moment_μB_per_formula_unit": 0.0, "formation_energy_with_spin_orbit_eV_per_atom": 0.138, "band_gap_with_spin_orbit_eV": 0.0, "states_at_fermi_level_with_spin_orbit_per_eV_per_atom": 0.35, "dimensions_of_bonding": 3, "is_polar": false, "nearest_neighbours_Å": {"Fe–Sn": 2.78}, "neighbours": {"Fe": "8 Sn at 2.78 Å and 2 Fe at 3.11 Å", "Sn": "2 Fe at 2.78 Å and 6 Sn (2 at 2.98, 2 at 3.11 and 2 at 3.25 Å)"}, "lowest_mixture_of_other_formulas": [{"formula": "Sn", "share_of_atoms": 0.8}, {"formula": "Fe", "share_of_atoms": 0.2}], "energy_above_that_mixture_meV_per_atom": 136}, "notes_on_the_results": {"notes": ["The crystal's relaxation moved far from the starting structure.", "The crystal's relaxation began in space group P4/mcc with 10 atoms in the primitive cell, and ended within 0.03 Å of the higher symmetry of space group P4/mmm."]}, "run_times": {"relaxation_and_ground_state": ["The learned potential PET-OMat, first guess at the structure, which DFT may not use (10 atoms): 9 s on 4 vCPUs (Intel Xeon).", "r²SCAN single point, 9 runs (10 atoms): from 10 s (200 k-points, light settings) to 28 s (200 k-points, spin-polarised, light settings) on 4 vCPUs (AMD EPYC), summing to 3.0 min.", "r²SCAN single point, 10 runs (20 atoms, spin-polarised, light settings): from 11 s (90 k-points) to 22 s (128 k-points) on 16 vCPUs (AMD EPYC), summing to 2.7 min.", "r²SCAN relaxation, 8 runs (spin-polarised): from 14 s (10 atoms, 150 k-points, 6 steps) to 52 s (20 atoms, 72 k-points, 7 steps) on 16 vCPUs (AMD EPYC), summing to 4.0 min.", "r²SCAN relaxation (10 atoms, 150 k-points, 9 steps): 31 s on 4 vCPUs (AMD EPYC).", "r²SCAN single point with band energies (10 atoms, 360 k-points, bands at 100 k-points, spin-polarised): 40 s on 16 vCPUs (AMD EPYC).", "r²SCAN single point with density of states (10 atoms, 5×5×5 k-mesh, 10×10×10 k-mesh for the density of states, spin-polarised): 21 s on 16 vCPUs (AMD EPYC).", "r²SCAN+SOC single point with density of states (10 atoms, 5×5×5 k-mesh, 10×10×10 k-mesh for the density of states): 3.6 min on 16 vCPUs (AMD EPYC).", "Together these used 3.3 vCPU-hours."]}}